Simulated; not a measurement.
{"formula": "Cs3NpSn2Te6", "space_group": "C2/m", "property": "orbital make-up of the electronic states", "method": {"name": "r²SCAN+rVV10, with Löwdin's projections of the states", "program": "our DFT code", "known_error": "In our tests on 61 crystals, our DFT code and VASP agreed within 0.05 eV on a centre and 1 point on a share nine times in ten, but another choice of orbitals often changes a share by 10 to 60% of itself, and typically moves a centre by 0.1 eV, or by 0.3 for an early metal's d and 0.7 for a metal's p."}, "notes": ["Our DFT code projects the states on free atoms' orbitals, made orthogonal by Löwdin's method, and our own script averages over energy, so counts and shares are approximate.", "A shell's centre is the mean energy of the middle 80% of its filled states, over all its element's atoms, and its marks are the means around their 10% and 90% points. Its count includes its share of the bonds, so a formally empty shell has one too.", "In reality the 5f states of Np are much changed by spin–orbit coupling and by correlation, which are left out, so their figures are only a rough guide.", "Densities of states are of both spins, and are converged to about 5%, except beside narrow peaks and in dips. Those at the Fermi level are averaged over about 0.1 eV, so beside a steep edge they take in its tail.", "The empty d shell of Cs isn't projected on, though those of Ca, Sr and Ba are. So the other atoms' figures take in part of that weight, and can read up to about a fifth higher than they would beside one of those three.", "The rest of the states lies in shells that aren't named, such as most elements' outer s, or in no orbital, as between the atoms. Most metals' empty p shells aren't projected on, so their neighbours' counts and shares take in part of that weight.", "The d shell of Np is wide enough to take in part of the neighbours' states, so its weight in the filled states and at the Fermi level can be too high.", "These states are calculated without spin–orbit coupling, which would split Cs 5p, Sn 5p and Te 5p.", "The remaining notes are on the crystal's structure and ground state.", "A partly filled 5f shell has several states in r²SCAN, and a calculation can end in one that is up to 0.1 eV per atom above the lowest, with another gap and another ranking of the magnetic orders. In our tests, r²SCAN's volumes for metals with moments on uranium, plutonium or americium ran from 6% too small to 15% too large.", "The ground state's moments on neptunium are the spins alone, without the orbital moments that spin–orbit coupling brings. The real moments on neptunium, and their order, may be quite different, and in many such metals they vanish.", "DFT can miss strong correlation in the 5f bands of neptunium, so the real states at the Fermi level may be quite different.", "r²SCAN+rVV10 can give a metal moments that are too large, or that the real one lacks, and can choose the wrong order."], "caution": "The crystal's structure or ground state is in some doubt; see the notes after the results.", "values": {"filled_shells": {"Cs 5p": {"electrons_per_atom": 6.0, "centre_eV": -9.12, "lower_mark_eV": -9.5, "upper_mark_eV": -8.9}, "Np 6d": {"electrons_per_atom": 2.4, "centre_eV": null, "lower_mark_eV": null, "upper_mark_eV": -0.6}, "Np 5f": {"electrons_per_atom": 4.0, "centre_eV": -1.21, "lower_mark_eV": -1.7, "upper_mark_eV": -0.7}, "Sn 5s": {"electrons_per_atom": 1.8, "centre_eV": -5.81, "lower_mark_eV": -9.2, "upper_mark_eV": -0.4}, "Sn 5p": {"electrons_per_atom": 1.9, "centre_eV": null, "lower_mark_eV": null, "upper_mark_eV": -1.8}, "Te 5s": {"electrons_per_atom": 1.8, "centre_eV": -10.56, "lower_mark_eV": -11.2, "upper_mark_eV": -8.3}, "Te 5p": {"electrons_per_atom": 4.6, "centre_eV": -1.89, "lower_mark_eV": -3.8, "upper_mark_eV": -0.8}}, "states_at_the_fermi_level_per_eV_per_atom": 0.41, "mean_states_per_eV_per_atom_in_ranges_from_the_fermi_level": {"−1.5 to 0 eV": 0.94, "−0.3 to 0 eV": 0.38, "0 to 0.3 eV": 0.26, "0 to 1.5 eV": 0.28}, "shares_at_the_fermi_level_percent": {"Te 5p": 58, "Sn 5s": 21, "Np 5f": 12, "Np 6d": 4, "Sn 5p": 1, "Te 5s": 1, "the rest": 4}, "states_at_the_fermi_level_per_eV_per_atom_of_its_element": {"Np 6d": 0.19, "Np 5f": 0.59, "Sn 5s": 0.52, "Sn 5p": 0.025, "Te 5s": 0.005, "Te 5p": 0.48}}, "structure": {"cell": {"a": 7.919, "b": 13.708, "c": 9.162, "beta": 106.67}, "sites": [["Cs", "2a", 0, 0, 0], ["Cs", "4g", 0, 0.3284, 0], ["Np", "2d", 0, 0.5, 0.5], ["Sn", "4h", 0, 0.166, 0.5], ["Te", "4i", 0.2385, 0, 0.6898], ["Te", "8j", 0.2249, 0.3374, 0.6875]], "relaxed_in": "r²SCAN+rVV10", "starting_structure": "a calculated one from the Alexandria database"}, "ground_state": {"method": "r²SCAN+rVV10", "program": "our DFT code", "energy_above_hull_meV_per_atom": 63, "magnetic_order": "antiferromagnetic", "kind_of_order_is_decided_in_this_method": false}, "notes_on_the_results": {"notes": ["Part of Np 6d lies far down, among the s bands, which pull its lower mark down to −10.5 eV, and can pull its centre too, which comes out at −3.08 eV, so neither is given as a value.", "Part of Sn 5p lies far down, among the s bands, which pull its lower mark down to −10.5 eV, and can pull its centre too, which comes out at −3.57 eV, so neither is given as a value.", "Energies are from the Fermi level, and states are counted down to −12 eV, or −17 for Cs 5p, Np 6d, Sn 5s, Sn 5p, Te 5s and Te 5p. A shell may have gaps between its marks, so its centre is a mean and needn't be a level. Weight in a distant band can pull a mark far out, and the centre too.", "Within 1.5 eV of the Fermi level the density of states, per eV and atom and averaged over about 0.1 eV, is highest (1.97) at −1.15 eV. It stays above half of that from −1.73 to −0.83 eV, which reaches beyond those 1.5 eV. Unaveraged, it is under 0.002, as in a gap or a very light band, from about +1.08 to +1.48 eV.", "The remaining notes are on the crystal's structure and ground state.", "The magnetic order is undecided, since the lowest states are too close to rank with confidence."]}, "run_times": {"this_property": ["Our DFT code, r²SCAN+rVV10 single point with density of states (24 atoms, 108 k-points, 400-point k-mesh for the density of states, spin-polarised): 20 min on 16 vCPUs (Intel Xeon)."]}}